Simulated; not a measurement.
{"formula": "PdCu2Au9", "space_group": "P4/mmm", "property": "plasma frequency and Fermi velocity", "method": {"name": "r²SCAN", "program": "The DFT code and BoltzTraP2 26.3.1", "known_error": "In our tests on 28 metals, its plasma frequencies missed the measured ones by 13% in the median and were mostly too high, most of all in the magnets Fe and FeSn, at 1.7 and 2.6 times the measured."}, "notes": ["BoltzTraP2 interpolated the bands from 12716 irreducible k-points. The sums over the Fermi surface are at 300 K, without spin–orbit coupling. The plasma frequency is Drude's, unscreened. All electrons are taken to have one mean free path λ, which isn't calculated. Correlations that make electrons heavier are left out."], "caution": "Some of these results are doubtful; see the notes after them.", "values": {"plasma_frequency_eV": 7.24, "rms_fermi_velocity_1e5_m_per_s": 10.5, "resistivity_times_mean_free_path_1e-16_ohm_m2": 10.7, "lowest_plasma_frequency_eV": 7.17, "highest_plasma_frequency_eV": 7.36, "resistivity_times_mean_free_path_along_best_axis_1e-16_ohm_m2": 10.6, "resistivity_times_mean_free_path_along_worst_axis_1e-16_ohm_m2": 10.7}, "structure": {"cell": {"a": 4.041, "c": 12.03}, "sites": [["Pd", "1a", 0, 0, 0], ["Cu", "2g", 0, 0, 0.3332], ["Au", "1c", 0.5, 0.5, 0], ["Au", "2e", 0, 0.5, 0.5], ["Au", "2h", 0.5, 0.5, 0.3354], ["Au", "4i", 0, 0.5, 0.171]], "relaxed_in": "r²SCAN", "starting_structure": "a calculated one from the Alexandria database"}, "ground_state": {"method": "r²SCAN", "program": "dft", "energy_above_hull_meV_per_atom": 12, "magnetic_order": "none"}, "notes_on_the_results": {"notes": ["The plasma frequency is 7.17 eV in the ab plane and 7.36 along c, with a root mean square of 7.24. On their own k-mesh, these sums have 0.30 states per eV and atom at the Fermi level.", "The resistivity times λ is 10.7 × 10⁻¹⁶ Ω m² in the ab plane and 10.6 along c, with a harmonic mean of 10.7.", "These figures aren't quite converged: between the two densest k-meshes that were used, the lowest, the middle and the highest plasma frequency differ by 0.24, 0.24 and 0.36 eV, and their root mean square by 4%."]}, "run_times": {"this_property": ["r²SCAN single point with band energies (12 atoms, 256 k-points, bands at 50 k-points): 21 s on 4 vCPUs (AMD EPYC).", "r²SCAN single point with band energies, 36 runs (12 atoms, 256 k-points): from 11 s (bands at 115 k-points) to 41 s (bands at 658 k-points) on 16 vCPUs, summing to 16 min.", "BoltzTraP2, band interpolation and Boltzmann transport, 5 runs (12 atoms, 9 bands): from 12 s (115 irreducible k-points) to 34 s (1,734 irreducible k-points) on 4 vCPUs (AMD EPYC), summing to 91 s.", "BoltzTraP2, band interpolation and Boltzmann transport, 2 runs (12 atoms, 9 bands): 2.5 min (4,608 irreducible k-points) and 13 min (12,716 irreducible k-points) on 32 vCPUs.", "Together these used 13 vCPU-hours."]}}